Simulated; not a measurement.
{"step": "CH* → C* + H*", "face": "θ-CuAl₂(101)", "about": "Part of a network of reactions for the thermal atomic layer deposition of CuAl2 on itself. The slab was cut from the crystal at rev-vdW-DF2's lattice (a = 6.044, c = 4.870 Å), and is 6.3 Å thick, with its lowest 42% of atoms held and Al and Cu outermost. In rev-vdW-DF2 its surface energy is 20% above that of the lowest face that was tried, (001), at chemical potentials midway between those of the film's equilibria with its two neighbouring solids. In rev-vdW-DF2's tests of this slab with Cl, CO and an adatom, a finer k-mesh than the energies' moved an energy of adsorption by up to 0.03 eV (2.5%), a wider cell (where the site was the same) by 0.01 eV (1.1%), and more held layers by 0.11 eV (10.4%), where the percentages are of those energies' mean size. By rev-vdW-DF2's static energies this ending would take up more Al even at the film's Al-poor limit, so a lone fragment here binds to a face that would probably be partly covered. The film is taken to be this form of the crystal, though it may grow in another, or be amorphous.", "method": "Plane-wave PAW DFT in our DFT code. rev-vdW-DF2 made the structures and vibrations, from starts that learned potentials proposed, and r²SCAN+rVV10, optB88-vdW and RPBE are single points on those structures. optB88-vdW is close kin to rev-vdW-DF2, so their agreement shows little, and RPBE has no dispersion, so it binds large fragments too weakly. A star marks what is adsorbed. Each fragment is alone in its cell on a clean face, where a film that grows is crowded and rough. Energies are electronic, with no zero-point energy unless they say so. The slab is Al48Cu24, with its lowest 30 atoms held, in a cell of 1.41 nm² by 20 Å, with a dipole correction. Its k-mesh is 2×2 shifted for structures and 3×3 shifted for energies, which are extrapolated from a Gaussian smearing of 0.2 eV. Each energy had a search for lower electronic states. rev-vdW-DF2's also tested for a magnet, and the other methods have spin only where it found one. Wavenumbers are with the slab held still, so by the reduced mass the stretch of a bond to one of its atoms is too low, by up to about half where that atom is much the lighter. Reactants and products are each at their lowest found, and apart, from runs that aren't among those timed here. Atoms count as bonded within 1.22 times the sum of their covalent radii plus 0.1 Å, and hollows of different stacking aren't told apart.", "search": "The learned potential PET-MAD began 18 scans and 40 guesses with the bonds half made, and refined the lowest, which it also tried at 24 other places. Another learned potential climbed from 32 copies of the lowest tops. DFT tried 3 of the lowest paths, and a lower one may exist. Moves between sites and conformers are taken to be faster than the step. One calculator jumped between all these structures, which is the likely cause of any warning on its trajectory's energy.", "known_errors": ["Against 15 barriers of small molecules on Ru, Rh, Ir and NiAl, derived from measurements (three are those of functionals that match molecular beams, one of them RPBE), the mean absolute error was 0.41 eV (46% of the mean size) in rev-vdW-DF2, 0.50 (55%) in r²SCAN+rVV10, 0.35 (39%) in optB88-vdW and 0.16 (18%) in RPBE. On average rev-vdW-DF2 put the 7 from the gas 0.56 eV (77%) too low, the 5 splittings on the surface 0.29 eV (31%) too low and the 3 recombinations 0.28 eV (22%) too high. In rev-vdW-DF2, 29 differences between them of over 0.2 eV (0.87 on average) were 58% off, and 86% had the right sign. So rev-vdW-DF2 missed our pass mark (0.2 eV and 25%, with differences under 50% off and 85% right in sign). RPBE met it. Trends between faces are barely tested. No measured case had a halogen, a precursor or a large ligand, or was on Mo or a silicide.", "A random 162 steps were searched again on PET-MAD alone, about three times as hard and from another seed. In rev-vdW-DF2 its top was over 0.1 eV lower (about 14% of a typical barrier) in 24, and that much higher in 11. Only 10 of the lower ones were converged saddles that lead to the products, and those were at most 0.5 eV lower.", "As a test of the program alone, VASP made r²SCAN+rVV10 single points on the same structures for 1099 steps of smaller fragments without spin. Its barriers differed from our DFT code's by a mean 0.004 eV (0.6% of their mean size), and by at most 0.03."], "outcome": "The top is a saddle that was converged on DFT's forces, with a negative curvature along its mode. DFT relaxations from its two sides gave the structures before and after it. Those could stop at 0.05 eV/Å, so either may be a shelf and no true minimum.", "top_above_the_reactants_eV": {"rev-vdW-DF2": 1.31, "r²SCAN+rVV10": 1.44, "optB88-vdW": 1.31, "RPBE": 1.39, "range": "0.13 eV, 10% of their mean size (0.13 eV without RPBE)"}, "reaction_energy_eV": {"rev-vdW-DF2": 0.3, "r²SCAN+rVV10": 0.26, "optB88-vdW": 0.3, "RPBE": 0.29, "range": "0.04 eV, 14% of their mean size (0.04 eV without RPBE)", "signs": "agree"}, "rates": {"about": "By transition-state theory, at kT/h over the highest in free energy of the top and the two sides, with no tunnelling, diffusion or count of equivalent paths. Where two fragments meet, a constant is per site, and is to be multiplied by both coverages. The adsorbate's atoms vibrate harmonically on a rigid slab, with imaginary modes and those under 50 cm⁻¹ raised to that, which understates the entropy of what is loosely bound.", "°C": [200, 300, 400], "forward": {"rev-vdW-DF2_zero_point_change_to_the_top_eV": -0.16, "rev-vdW-DF2_prefactor_over_the_top_at_300_°C_per_s": "1.0e+13", "log10_rate_constant_per_s": {"rev-vdW-DF2": [0.6, 2.8, 4.4], "r²SCAN+rVV10": [-0.7, 1.8, 3.5], "optB88-vdW": [0.6, 2.8, 4.4], "RPBE": [-0.2, 2.2, 3.8], "range": [1.3, 1.0, 0.9], "range_without_RPBE": [1.3, 1.0, 0.9]}}, "backward": {"rev-vdW-DF2_zero_point_change_to_the_top_eV": -0.06, "rev-vdW-DF2_prefactor_over_the_top_at_300_°C_per_s": "9.3e+12", "log10_rate_constant_per_s": {"rev-vdW-DF2": [2.8, 4.6, 5.9], "r²SCAN+rVV10": [1.1, 3.2, 4.7], "optB88-vdW": [2.7, 4.6, 5.9], "RPBE": [1.8, 3.8, 5.2], "range": [1.7, 1.4, 1.2], "range_without_RPBE": [1.7, 1.4, 1.2]}}}, "in_rev-vdW-DF2": {"apart": {"CH*": "C to 3 Al and 1 Cu", "C*": "C to 4 Al and 1 Cu", "H*": "H to 1 Al and 1 Cu"}, "along_the_path": {"before": {"eV_against_the_top_on_the_structures_mesh": -1.23, "parting_C1–H2_Å": 1.11, "bonded": "C to 4 Al"}, "top": {"eV_against_the_top_on_the_structures_mesh": 0.0, "parting_C1–H2_Å": 1.75, "bonded": "C to 4 Al; H to 1 Al and 1 Cu"}, "after": {"eV_against_the_top_on_the_structures_mesh": -0.82, "parting_C1–H2_Å": 2.99, "bonded": "C to 4 Al; H to 1 Al and 1 Cu"}}, "at_the_top": {"bonds_to_the_slab_Å": {"C1–Al(s)": [1.98, 2.0, 2.05, 2.12], "H2–Cu(s)": [1.73], "H2–Al(s)": [1.83]}, "bader_charge_e": -2.69, "bader_charges_e": {"C1": -2.38, "H2": -0.31}, "work_function_eV": {"clean": 4.6, "with_it": 4.56}, "d_band_centre_of_the_bonded_atoms_when_clean_eV": -3.3, "largest_move_of_a_slab_atom_Å": 0.62, "wavenumbers_cm-1": "971i 343 453 602 716 1089", "structure_Å": "C1 0.00 0.00 -0.08; H2 1.61 -0.11 0.63; Al(s) 0.89 -0.37 -1.89; Al(s) -1.35 1.47 -0.26; Al(s) 1.39 1.60 -0.02; Al(s) -0.93 -1.75 0.02; Cu(s) 3.06 -0.39 -0.26"}}, "notes_on_the_results": {"doubts": ["C* moves an atom of the slab by 0.9 Å, so it doesn't simply lie on the face as that was cut."]}, "run_times": ["a search for a fragment's poses with the learned potential PET-MAD (74 atoms): 148 s on 16 vCPUs (Intel Xeon).", "a search for a step's saddles with the learned potential PET-MAD (74 atoms): 503 s on 16 vCPUs (Intel Xeon).", "rev-vdW-DF2 search for a saddle and its ends in our DFT code, with the learned potential PET-MAD choosing the steps, 2 runs (74 atoms): 466 to 479 s each on 16 vCPUs (AMD EPYC, Intel Xeon).", "rev-vdW-DF2 relaxation of a slab in our DFT code (72 atoms): 53 s on 16 vCPUs (Intel Xeon).", "rev-vdW-DF2 single point on a slab in our DFT code, with a search for lower electronic states, 3 runs (72 to 74 atoms): 13 to 301 s each on 16 vCPUs (AMD EPYC, Intel Xeon).", "r²SCAN+rVV10 single point on a slab in our DFT code, with a search for lower electronic states, 2 runs (72 to 74 atoms): 99 to 148 s each on 16 vCPUs (AMD EPYC, Intel Xeon).", "optB88-vdW single point on a slab in our DFT code, with a search for lower electronic states, 2 runs (72 to 74 atoms): 34 to 49 s each on 16 vCPUs (AMD EPYC, Intel Xeon).", "RPBE single point on a slab in our DFT code, with a search for lower electronic states, 2 runs (72 to 74 atoms): 26 to 50 s each on 16 vCPUs (AMD EPYC, Intel Xeon).", "searches for saddles and their ends with a learned potential, and not DFT (74 atoms): 14 s on one shared H100.", "rev-vdW-DF2 force constants of an adsorbate by finite differences in our DFT code (74 atoms): 122 s on 16 vCPUs (AMD EPYC)."]}